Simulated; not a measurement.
{"property": "core-level binding energies and their shifts (XPS)", "surface": "amorphous InGaZnO₄ with 6.9 OH per nm²", "species": "Zr(NMe2)4 (tetrakis(dimethylamido)zirconium), after a reaction on the surface. It has become C8H25N4Zr (with H from the slab, bonded to the surface's Ga and O). Within the slab 1 Ga–O and 1 O–H bonds opened.", "structure_from": "r²SCAN+rVV10 in our DFT code relaxed it, after a search with a learned potential. That search was for the whole adsorbate and met this product on the way, so other products may lie lower, and the barrier to it wasn't calculated. In that functional it lies at -3.76 eV from the clean slab and the free adsorbate.", "series": ["Core levels of the products of the adsorption of compounds of Zr on amorphous InGaZnO₄ with 6.9 OH per nm², changing the ligands", "Core levels of the products of the adsorption of the compounds M(NMe2)4 on amorphous InGaZnO₄ with 6.9 OH per nm², changing the central atom M", "Core levels of the products of the adsorption of Zr(NMe2)4 on hydroxylated amorphous oxides, changing the oxide"], "slab": "The slab was cut from a glass that the learned potential PET-MAD-S 1.6 quenched from the melt, and that r²SCAN+rVV10 relaxed to zero stress. Its lower part is held, and carries three split water molecules. That potential placed the water, and annealed the slab, and r²SCAN+rVV10 then chose among several forms. Here its cell has 55 O, 12 Zn, 12 In, 12 Ga, 38 H, Zr, 8 C and 4 N in all, on 1.16 nm², which makes 0.86 of the added species per nm². This is one patch of 1.2 nm² of one glass, whose sites differ from each other and from other patches'. The clean face is metastable, as a rearranged form of a slab of 105 atoms lies about 0.4 eV lower in r²SCAN+rVV10.", "definition": "A binding energy is the energy that takes one electron out of that atom's core shell, with the other electrons relaxed and the nuclei held, as in the main line of an X-ray photoelectron spectrum (XPS). It counts from the clean face's vacuum level, with the substrate's own lines held where they are on the clean face, as spectra are aligned in practice. A measured spectrum counts from the sample's Fermi level, and so lies several eV lower, so it's the distances between the lines here, the substrate's included, that compare with one. A shift is this line less the other, so that a positive one is a higher binding energy. Its initial-state part is the change in the depth of the shell's Kohn–Sham level without a hole, and its final-state part is the rest, which is negative where the hole is better screened. Satellites, multiplets and vibrations are left out.", "method": "Plane-wave PAW DFT in VASP 6.6.1, in r²SCAN, HSE06 and PBEsol, all on that one structure, with a cutoff of 450 eV, real-space projectors, Gaussian smearing of 0.05 eV, the Γ point, and the Coulomb kernel cut off across the vacuum. The PAW files are O, Zn, In_d, Ga_d, H, Zr_sv, C and N_GW. Each energy is the difference of two self-consistent total energies, with and without the hole (ΔSCF). The hole is spherical and has no spin, and the rest of the core is frozen. The runs have no spin. The electron leaves the slab. Our own classical correction turns the thin slab, with a hole in every cell, into a thick solid with one hole. It treats the hole as a charge in a layered dielectric (after Komsa and Pasquarello, Phys. Rev. Lett. 110, 095505, 2013), whose permittivity is the slab's own answer to a field in r²SCAN. With a hole the bands' fillings are held, with few or no empty bands, so VASP's warnings of too few bands and of their order are expected. The energy is minimised until a step gains under 3 meV, or for at most 16 steps (twice, if those still gain over 30), in PBEsol from the ground state's orbitals, and then in each other functional from the last one's. That aims at the state which grows out of the ground state, though where the hole pulls an empty level down, electrons can drift into it. Charges are Bader's, from critic2, and count the hole's own. They're only a rough guide to a shift, since a hole makes its atom's basin swell, and the border between two atoms of one element moves easily. So a species' gain of Bader electrons overstates what the hole draws from the slab, most of all where its atom is bonded to the surface. A bond here is a distance within about 0.4 Å of the sum of two covalent radii.", "scale": "The calculation gives only differences, so each functional is made to match one measured line of each element, which no shift depends on: Zr 3d5/2 at 178.8 eV from the Fermi level in zirconium (as given by the X-Ray Data Booklet), with HSE06 made to match r²SCAN on ZrCl4 gas instead; N 1s at 405.52 eV in NH3 gas (as given by Jana and Herbert, 2023); C 1s at 290.84 eV in CH4 gas (as given by Wang and Chong, 2025); O 1s at 539.9 eV in H2O gas (as given by Ozaki et al., 2016); Ga 2p3/2 at 1116.4 eV from the Fermi level in gallium (as given by the X-Ray Data Booklet), with HSE06 made to match r²SCAN on GaMe3 gas instead; In 3d5/2 at 443.9 eV from the Fermi level in indium (as given by the X-Ray Data Booklet), with HSE06 made to match r²SCAN on InMe3 gas instead; Zn 2p3/2 at 1021.8 eV from the Fermi level in zinc (as given by the X-Ray Data Booklet), with HSE06 made to match r²SCAN on ZnMe2 gas instead. ", "known_errors": "Our lab check was on OH, water and small molecules on oxides, half of them on TiO₂. r²SCAN missed 14 measured shifts between two lines of one element in one sample by 0.30 eV on average, or 11% of their mean size (HSE06 by 0.31 eV and PBEsol by 0.29 eV), and by 1.1 at most, and had the right sign in 14 of the 14 of 0.2 eV or more. It missed 4 distances between lines of unlike elements by 0.34 eV on average, or 0.16% (HSE06 by 0.26 eV and PBEsol by 0.53 eV), and by 0.5 at most. That met our own marks. It had no case like this one, with such a species on this sort of substrate, so these values' errors may be larger. A transition metal's own line in a compound is less sure: r²SCAN missed 6 measured shifts of Ti, Cr, Fe and Co between gases by 0.45 eV on average, or 18% (HSE06 by 0.30 eV). The scale of Zr, Ga, In and Zn is set in a metallic crystal, and carries over to other materials less well. On such scales r²SCAN's binding energies of gases were off from measurements by -0.1 to +0.1 eV for Sn, -1.2 to -0.3 eV for Ti, -1.1 to -0.3 eV for Cr, +0.3 to +0.4 eV for Fe and +0.2 to +0.9 eV for Co (at most 0.3%), and no other element was tested. A distance between such a line and another element's has that error too, and shifts between like compounds should be surer. On the molecules by which we chose the PAW files, r²SCAN's shifts differed on average from those of all-electron PySCF, whose whole core relaxes, by 0.05 eV for Zr (2%; 4 molecules; 0.05 eV in the final-state part alone), 0.04 eV for N (1%; 8 molecules; 0.02 eV in the final-state part alone), 0.05 eV for C (1%; 10 molecules; 0.03 eV in the final-state part alone), 0.03 eV for O (2%; 8 molecules; 0.05 eV in the final-state part alone), 0.04 eV for Ga (2%; 4 molecules; 0.29 eV in the final-state part alone), 0.04 eV for In (2%; 3 molecules; 0.08 eV in the final-state part alone) and 0.14 eV for Zn (6%; 3 molecules; 0.29 eV in the final-state part alone). In tests on a few insulators and semiconductors, a line moved by 0.03 eV on average and 0.16 at most with the holes twice as far apart, at the same coverage (21 holes, in PBEsol); by 0.03 eV on average and 0.10 at most with a thicker slab (9 holes, in PBEsol); by 0.01 eV on average and 0.08 at most with a finer k-mesh (15 holes, in PBEsol); by 0.03 eV on average and 0.13 at most with a cutoff of 600 eV and exact projectors (9 holes, in r²SCAN). Between our thin slabs of one compound, the distance of the substrate's own lines from each other varies by up to about 0.4 eV (0.7 in SrTiO₃). No shift of a surface species from a free molecule was checked against measurements, and such a one also has the error of the face's vacuum level. The lines are for this coverage, and include the field of the species in the other cells. In three PBEsol tests outside metals, a quarter of the coverage moved a line by 0.14 to 0.37 eV, or 14 to 27% of the species' change to the vacuum level. A line also depends on its structure: bonds 0.02 Å shorter moved one molecule's Hf 4f by 0.22 eV.", "substrate": {"about": "Its own lines are of a hole on one atom near the clean slab's middle, which is only 5 Å under its outermost atoms, moved by their initial-state shifts to the mean of that element's atoms there.", "binding_energy_eV": {"In 3d5/2": {"r²SCAN": 448.97, "HSE06": 449.05, "PBEsol": 448.82}, "Ga 2p3/2": {"r²SCAN": 1121.72, "HSE06": 1121.84, "PBEsol": 1121.49}, "Zn 2p3/2": {"r²SCAN": 1025.85, "HSE06": 1025.97, "PBEsol": 1025.75}, "O 1s": {"r²SCAN": 534.55, "HSE06": 534.54, "PBEsol": 534.64}}, "standard_deviation_of_those_atoms'_levels_in_r²SCAN_eV": {"In": 0.35, "Ga": 0.36, "Zn": 0.21, "O": 0.43}, "electronic_permittivity_in_the_slab's_middle_in_r²SCAN": 4.0, "change_of_the_vacuum_level_from_the_clean_face's_in_r²SCAN_eV": -0.56}, "lines": [{"line": "Zr 3d5/2", "atom": "Zr1", "which_is": "Zr in C8H25N4Zr, bonded to 4 N, and to 2 O of the surface", "atoms_like_it_with_itself": 1, "bond_lengths_ang": {"N": [2.09, 2.11, 2.44, 2.46], "surface O": [2.08, 2.16]}, "height_over_the_clean_face's_outermost_heavy_atom_ang": 1.2, "binding_energy_eV": {"r²SCAN": 185.57, "HSE06": 185.63, "PBEsol": 185.22}, "shifts": [{"from": "free Zr(NMe2)4's Zr bonded to 4 N", "eV": {"r²SCAN": 0.36, "HSE06": 0.41, "PBEsol": 0.29}, "initial-state_part_in_r²SCAN_eV": 1.2, "final-state_part_in_r²SCAN_eV": -0.84}], "in_r²SCAN": {"bader_charge_without_and_with_the_hole_e": [2.5, 2.44], "species'_gain_of_bader_electrons_with_the_hole": 0.35, "correction_for_the_hole's_images_already_included_eV": 3.16}}, {"line": "N 1s", "atom": "N2", "which_is": "N in C8H25N4Zr, bonded to 2 C and Zr, and to Ga of the surface", "atoms_like_it_with_itself": 1, "bond_lengths_ang": {"C": [1.48, 1.48], "Zr": [2.44], "surface Ga": [1.96]}, "height_over_the_clean_face's_outermost_heavy_atom_ang": 0.8, "binding_energy_eV": {"r²SCAN": 403.3, "HSE06": 403.43, "PBEsol": 403.4}, "shifts": [{"from": "free Zr(NMe2)4's N bonded to 2 C and Zr", "eV": {"r²SCAN": 0.45, "HSE06": 0.55, "PBEsol": 0.39}, "initial-state_part_in_r²SCAN_eV": 1.31, "final-state_part_in_r²SCAN_eV": -0.86}], "in_r²SCAN": {"bader_charge_without_and_with_the_hole_e": [-1.26, -1.2], "species'_gain_of_bader_electrons_with_the_hole": 0.25, "correction_for_the_hole's_images_already_included_eV": 3.09}}, {"line": "C 1s", "atom": "C3", "which_is": "C in C8H25N4Zr, bonded to 3 H and N", "atoms_like_it_with_itself": 8, "bond_lengths_ang": {"H": [1.09, 1.09, 1.1], "N": [1.48]}, "height_over_the_clean_face's_outermost_heavy_atom_ang": 1.1, "binding_energy_eV": {"r²SCAN": 290.37, "HSE06": 290.44, "PBEsol": 290.26}, "shifts": [{"from": "free Zr(NMe2)4's C bonded to 3 H and N (the mean of 8 such atoms, at 290.89 eV in r²SCAN, which lie from 290.81 to 290.98)", "eV": {"r²SCAN": -0.52, "HSE06": -0.48, "PBEsol": -0.61}, "initial-state_part_in_r²SCAN_eV": 0.47, "final-state_part_in_r²SCAN_eV": -0.99}], "in_r²SCAN": {"bader_charge_without_and_with_the_hole_e": [0.28, -0.81], "species'_gain_of_bader_electrons_with_the_hole": 0.14, "range_of_the_like_atoms'_initial-state_shifts_from_this_one_eV": [-0.28, 0.41], "correction_for_the_hole's_images_already_included_eV": 3.11}}, {"line": "N 1s", "atom": "N4", "which_is": "N in C8H25N4Zr, bonded to H, 2 C and Zr", "atoms_like_it_with_itself": 1, "bond_lengths_ang": {"H": [1.02], "C": [1.47, 1.47], "Zr": [2.46]}, "height_over_the_clean_face's_outermost_heavy_atom_ang": 1.5, "binding_energy_eV": {"r²SCAN": 404.84, "HSE06": 404.95, "PBEsol": 404.84}, "shifts": [{"from": "free Zr(NMe2)4's N bonded to 2 C and Zr", "eV": {"r²SCAN": 1.99, "HSE06": 2.07, "PBEsol": 1.82}, "initial-state_part_in_r²SCAN_eV": 2.2, "final-state_part_in_r²SCAN_eV": -0.21}], "in_r²SCAN": {"bader_charge_without_and_with_the_hole_e": [-1.2, -1.22], "species'_gain_of_bader_electrons_with_the_hole": 0.12, "correction_for_the_hole's_images_already_included_eV": 3.15}}, {"line": "N 1s", "atom": "N5", "which_is": "N in C8H25N4Zr, bonded to 2 C and Zr", "atoms_like_it_with_itself": 2, "bond_lengths_ang": {"C": [1.45, 1.45], "Zr": [2.11]}, "height_over_the_clean_face's_outermost_heavy_atom_ang": 2.3, "binding_energy_eV": {"r²SCAN": 402.26, "HSE06": 402.31, "PBEsol": 402.42}, "shifts": [{"from": "free Zr(NMe2)4's N bonded to 2 C and Zr", "eV": {"r²SCAN": -0.59, "HSE06": -0.56, "PBEsol": -0.6}, "initial-state_part_in_r²SCAN_eV": 0.31, "final-state_part_in_r²SCAN_eV": -0.9}], "in_r²SCAN": {"bader_charge_without_and_with_the_hole_e": [-1.28, -1.2], "species'_gain_of_bader_electrons_with_the_hole": 0.19, "range_of_the_like_atoms'_initial-state_shifts_from_this_one_eV": [0.0, 0.06], "correction_for_the_hole's_images_already_included_eV": 3.23}}, {"line": "O 1s", "atom": "O6", "which_is": "surface O bonded to Zn and Ga, and to Zr of the species", "atoms_like_it_with_itself": 1, "bond_lengths_ang": {"Zn": [1.88], "Ga": [1.94], "species Zr": [2.08]}, "height_over_the_clean_face's_outermost_heavy_atom_ang": -0.6, "binding_energy_eV": {"r²SCAN": 534.49, "HSE06": 534.46, "PBEsol": 534.64}, "shifts": [{"from": "the substrate's own line", "eV": {"r²SCAN": -0.06, "HSE06": -0.07, "PBEsol": -0.01}, "initial-state_part_in_r²SCAN_eV": -0.28, "final-state_part_in_r²SCAN_eV": 0.22}], "in_r²SCAN": {"bader_charge_without_and_with_the_hole_e": [-1.29, -0.8], "correction_for_the_hole's_images_already_included_eV": 2.99}}, {"line": "Ga 2p3/2", "atom": "Ga7", "which_is": "surface Ga bonded to 3 O, and to N of the species", "atoms_like_it_with_itself": 1, "bond_lengths_ang": {"O": [1.84, 1.84, 1.88], "species N": [1.96]}, "height_over_the_clean_face's_outermost_heavy_atom_ang": -1.0, "binding_energy_eV": {"r²SCAN": 1121.92, "HSE06": 1122.05, "PBEsol": 1121.68}, "shifts": [{"from": "the substrate's own line", "eV": {"r²SCAN": 0.2, "HSE06": 0.21, "PBEsol": 0.19}, "initial-state_part_in_r²SCAN_eV": 0.04, "final-state_part_in_r²SCAN_eV": 0.16}], "in_r²SCAN": {"bader_charge_without_and_with_the_hole_e": [1.84, 2.21], "correction_for_the_hole's_images_already_included_eV": 2.94}}, {"line": "O 1s", "atom": "O8", "which_is": "surface O bonded to Ga and In, and to Zr of the species", "atoms_like_it_with_itself": 1, "bond_lengths_ang": {"Ga": [1.93], "In": [2.07], "species Zr": [2.16]}, "height_over_the_clean_face's_outermost_heavy_atom_ang": -0.4, "binding_energy_eV": {"r²SCAN": 534.5, "HSE06": 534.51, "PBEsol": 534.63}, "shifts": [{"from": "the substrate's own line", "eV": {"r²SCAN": -0.04, "HSE06": -0.02, "PBEsol": -0.01}, "initial-state_part_in_r²SCAN_eV": -0.17, "final-state_part_in_r²SCAN_eV": 0.13}], "in_r²SCAN": {"bader_charge_without_and_with_the_hole_e": [-1.29, -0.8], "correction_for_the_hole's_images_already_included_eV": 2.97}}], "agreement_of_the_functionals": {"shifts_whose_sign_they_agree_on": 6, "shifts_whose_sign_they_disagree_on": 0, "other_shifts_within_0.1_eV_of_zero_in_one_or_more": 2, "their_mean_span": "0.10 eV, or 19% of the shifts' mean size"}, "clean_face's_top_atoms'_binding_energies_in_r²SCAN_eV": ["O bonded to H, Ga and In, 2.7 Å deep: 535.99", "O bonded to H, Ga and In, 0.3 Å deep: 537.20", "Ga bonded to 4 O, 2.0 Å deep: 1121.90", "Ga bonded to 4 O, 2.5 Å deep: 1122.23", "O bonded to H and Ga, 0.0 Å deep: 536.09", "O bonded to H and Ga, 0.4 Å deep: 536.46", "O bonded to H and 2 Zn, 1.8 Å deep: 536.45", "O bonded to H, In and Zn, 0.5 Å deep: 535.83", "Ga bonded to 5 O, 1.8 Å deep: 1122.26"], "structure": {"about": "In Å, with z along the outward normal. The atoms with lines are numbered, and the rest of the species and the slab's nearest atoms follow.", "cell_ang": [[10.829, 0.0, 0.0], [0.318, 10.751, 0.0], [0.0, 0.0, 27.0]], "atoms": ["Zr1 0.00 0.00 0.00", "N2 -2.41 0.12 -0.34", "C3 -3.09 -1.16 -0.06", "N4 2.44 -0.15 0.27", "N5 -0.22 -1.74 1.17", "O6 -0.06 1.15 -1.73", "Ga7 -2.81 0.59 -2.19", "O8 0.73 -1.29 -1.57", "H 2.46 -1.13 -0.02", "C -0.13 -1.74 2.62", "C -0.52 -3.07 0.70", "H -1.10 -2.00 3.09", "H 0.60 -2.48 2.97", "H 0.17 -0.76 3.00", "H 0.28 -3.78 0.98", "H -0.62 -3.09 -0.39", "H -1.46 -3.46 1.13", "C -3.02 1.16 0.51", "H -2.93 0.89 1.57", "H -2.52 2.12 0.36", "H -4.09 1.29 0.29", "H -2.68 -1.95 -0.69", "H -4.17 -1.09 -0.26", "H -2.93 -1.45 0.98", "C -0.39 1.82 2.54", "N 0.18 1.68 1.22", "C 0.97 2.84 0.89", "H 0.38 1.90 3.33", "H -1.03 0.97 2.79", "H -1.02 2.73 2.62", "H 1.34 2.79 -0.14", "H 0.39 3.77 0.98", "H 1.85 2.96 1.56", "C 3.26 0.63 -0.67", "C 2.97 -0.06 1.64", "H 2.80 0.60 -1.67", "H 3.28 1.67 -0.35", "H 4.29 0.27 -0.74", "H 2.44 -0.75 2.28", "H 4.04 -0.30 1.67", "H 2.83 0.95 2.01", "O -4.56 0.09 -2.46", "O -2.54 2.35 -2.67", "Zn -0.64 2.85 -2.30", "O -1.69 -0.52 -3.21", "Ga 0.24 -0.21 -3.08", "In 1.49 -2.93 -2.58", "H 3.77 -1.45 -1.98", "H -4.86 0.40 -3.32", "H 1.78 1.74 -3.54", "H 0.70 -5.07 -1.12", "H 3.57 3.35 -2.19", "H -1.56 4.55 -0.64", "O 1.31 1.05 -4.04", "O -0.86 4.56 -1.30", "O 1.02 -1.49 -4.28", "O 2.99 3.17 -2.95", "O -1.05 -3.44 -3.27", "O 3.67 -2.30 -2.43", "O 1.46 -4.84 -1.66", "Ga -2.35 -2.17 -3.72", "Ga -3.84 3.61 -3.03", "O -3.57 0.16 -5.49", "O -4.13 -2.68 -3.69", "O -5.12 3.90 -1.77"]}, "run_times": ["the ground state of a slab in VASP, in PBEsol and then r²SCAN and then HSE06, with its answer to a field (142 atoms): 2,064 s on 16 vCPUs (Intel Xeon).", "a core hole of a slab in VASP, in PBEsol and then r²SCAN and then HSE06, 8 runs (142 atoms): 1,086 to 1,527 s each on 16 vCPUs (AMD EPYC, Intel Xeon)."]}